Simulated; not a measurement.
{"material": "Pd₂B on AlN(000-1)", "family": "contacts to nitride semiconductors", "design": {"semiconductor": "AlN", "face": "(000-1)", "contact": "Pd2B"}, "name": "Pd₂B on AlN(000-1)", "semiconductor": "AlN", "semiconductor_face": "(000-1)", "contact": "Pd2B", "contact_structure": "relaxed from COD 1511294", "contact_space_group": "Pnnm", "spin": "none, so any magnetic order is left out", "terminating_element": null, "segregated_element": null, "method": "Periodic cells of alternating semiconductor and contact, each with two interfaces and its own orientation of the contact, which takes the strain. The learned potential PET-MAD chose each cell's endings and arrangement. Our DFT code then relaxed all but the semiconductor's middle in r²SCAN (PAW, 480 eV). A barrier joins r²SCAN's Fermi level to the bulk's HSE06 band edges through the electrostatic potential in that middle, with spin–orbit coupling in the valence edge. It is the named face's, and the interface energy is the mean of that face's and the opposite one's. The interface energy is against the bulk semiconductor and the strained contact, whose strain energy is the learned potential's, at the chemical potentials given, which are in the middle of any range that is left free, and against the pure element for any added atoms. That with no reservoir has each cell at the potentials that favour it least, of those that the two crystals allow. A relaxation has settled once its forces are under 0.12 eV/Å and the next step promises under 0.03 eV, or once they are under 0.35 eV/Å and two steps have gained under 0.03 eV.", "check_against_measurements": {"summary": "This method failed its comparison with measurements on such contacts. Against published electron barriers of 13 contacts on GaN and AlN, it was 1.16 eV off (root mean square), though studies of n-type and p-type layers differ by more than that among themselves. Within one study, the difference between two contacts was 1.00 eV off, which is worse than the 0.42 eV of predicting none. AlGaN₂, BN, most compounds and interface energies are unchecked. That comparison came before the search was made to favour stoichiometric faces, and a rerun of most of its cases was still worse than predicting none. The calculated gaps of GaN and AlN are 3.15 and 5.61 eV, against a measured 3.43 (Liu et al., MRS Proceedings) and 6.02 (Physical Review B 82, 075208, 2010). So these values are this method's, and aren't known to be a real contact's.", "properties": {}}, "notes": ["on this polar face the barrier is rough, as the potential's slope in the semiconductor's middle is followed in a straight line to the face", "every interface is clean and at 0 K; the search lets the outer 3 to 4 Å of each crystal mix, which for a reactive metal can take up most or all of the contact, as that may be only 11 Å thick", "the search is short and can miss the lowest arrangement, and the barriers have no image lowering or band bending", "the k-mesh is shifted to leave out the zone's centre, so states at a band's very edge aren't sampled; a negative barrier means that the Fermi level lies in the band, and its size is rough", "VASP supplied the band edges' small steps from the k-mesh to the true extrema, and the spin–orbit shift", "in choosing the cells, any more or less N than a stoichiometric face has was priced at whichever end of the semiconductor's range of chemical potentials favours it least", "the search could add or remove outer atoms, so the element that meets the contact needn't be the one that usually ends this face"], "electron_barrier_eV": 2.38, "hole_barrier_eV": 3.23, "hse06_band_gap_eV": 5.61, "interface_energy_J_per_m2": 1.85, "interface_energy_with_no_reservoir_J_per_m2": 1.93, "values_are": "means over the cells", "cells_without_a_result": 0, "barrier_standard_error_eV": 0.34, "barrier_standard_error_is": "from these cells' scatter", "chemical_potentials_against_the_elements_eV": {"Al": -1.63, "N": -1.63, "Pd": -0.21, "B": -0.43}, "cells": [{"contact_face": "(100)", "contact_strains_percent": [4.8, -1.3], "area_angstrom2": 33.4, "formula": "Al36B13N36Pd24", "electron_barrier_eV": 2.04, "hole_barrier_eV": 3.57, "interface_energy_J_per_m2": 1.76, "rough_electron_barrier_at_the_opposite_face_eV": 3.17, "k_mesh": [6, 6, 1], "largest_force_eV_per_angstrom": 0.028, "relaxation_settled": true, "thickest_mixed_layer_angstrom": 0.0, "contact_atoms": 37, "contact_atoms_over_3.6_angstrom_from_the_semiconductors": 24, "structure_from_the_learned_potential": {"lattice_angstrom": [[6.212, 0.0, 0.0], [3.106, 5.38, 0.0], [1.659, 0.944, 36.973]], "species": ["Pd", "Pd", "Pd", "Pd", "B", "B", "Pd", "Pd", "Pd", "Pd", "Al", "Al", "Al", "Al", "N", "N", "N", "N", "Al", "Al", "Al", "Al", "N", "N", "N", "N", "Al", "Al", "Al", "Al", "N", "N", "N", "N", "Al", "Al", "Al", "Al", "N", "N", "N", "N", "Al", "Al", "Al", "Al", "N", "N", "N", "N", "Al", "Al", "Al", "Al", "N", "N", "N", "N", "Al", "Al", "Al", "Al", "N", "N", "N", "N", "Al", "Al", "Al", "Al", "N", "N", "N", "N", "Al", "Al", "Al", "Al", "N", "N", "N", "N", "B", "B", "B", "Pd", "Pd", "Pd", "Pd", "B", "B", "Pd", "Pd", "Pd", "Pd", "B", "B", "Pd", "Pd", "Pd", "Pd", "B", "B", "Pd", "Pd", "Pd", "Pd", "B", "B"], "cartesian_positions_angstrom": [[1.472, 0.861, -14.766], [6.132, 3.551, -14.764], [4.635, 0.894, -14.711], [3.081, 3.584, -14.71], [9.174, 5.309, -13.481], [4.515, 2.619, -13.48], [4.636, 4.482, -12.487], [6.19, 1.791, -12.487], [2.943, 1.713, -12.449], [7.602, 4.403, -12.449], [7.764, 2.688, -10.297], [6.211, 5.378, -10.297], [4.655, 2.686, -10.281], [9.314, 5.376, -10.281], [4.66, 0.896, -9.684], [3.107, 3.586, -9.684], [6.209, 3.583, -9.671], [1.55, 0.894, -9.67], [3.105, 3.586, -7.75], [4.658, 0.896, -7.75], [6.212, 3.586, -7.746], [1.553, 0.897, -7.746], [4.658, 2.689, -7.179], [3.105, 5.379, -7.179], [1.554, 2.69, -7.176], [3.107, -0.0, -7.176], [0.0, -0.0, -5.266], [7.766, 2.69, -5.266], [6.213, 5.379, -5.266], [4.659, 2.689, -5.266], [4.659, 0.896, -4.686], [6.212, 3.586, -4.686], [1.553, 0.896, -4.686], [3.106, 3.586, -4.686], [4.659, 0.897, -2.781], [6.212, 3.586, -2.781], [1.553, 0.897, -2.781], [3.106, 3.586, -2.781], [0.0, 0.0, -2.193], [7.765, 2.69, -2.193], [6.212, 5.38, -2.193], [4.659, 2.69, -2.193], [0.0, 0.0, -0.294], [7.765, 2.69, -0.294], [6.212, 5.38, -0.294], [4.659, 2.69, -0.294], [4.659, 0.897, 0.294], [6.212, 3.586, 0.294], [1.553, 0.897, 0.294], [3.106, 3.586, 0.294], [4.659, 0.897, 2.193], [6.212, 3.586, 2.193], [1.553, 0.897, 2.193], [3.106, 3.586, 2.193], [0.0, 0.0, 2.781], [7.765, 2.69, 2.781], [6.212, 5.38, 2.781], [4.659, 2.69, 2.781], [0.005, 0.002, 4.672], [7.766, 2.685, 4.674], [6.208, 5.382, 4.674], [4.66, 2.69, 4.664], [4.66, 0.9, 5.276], [6.209, 3.584, 5.276], [1.552, 0.896, 5.3], [3.11, 3.584, 5.277], [6.22, 3.591, 7.153], [3.1, 3.591, 7.154], [4.66, 0.89, 7.153], [1.549, 0.894, 7.202], [6.23, 5.37, 7.775], [7.766, 2.71, 7.775], [9.296, 5.367, 7.782], [4.661, 2.69, 7.805], [3.053, 0.04, 9.653], [1.563, 2.622, 9.654], [4.663, 2.69, 9.668], [0.049, 0.026, 9.671], [1.549, 0.892, 10.144], [6.225, 3.592, 10.278], [4.657, 0.898, 10.295], [3.109, 3.58, 10.295], [6.322, 3.645, 11.694], [4.622, 0.847, 11.729], [3.05, 3.575, 11.729], [7.803, 4.504, 12.981], [3.261, 1.881, 13.034], [4.731, 4.424, 13.085], [6.203, 1.877, 13.085], [1.613, 0.93, 14.127], [6.211, 3.585, 14.36], [7.765, 2.656, 15.341], [6.183, 5.393, 15.341], [9.32, 5.379, 15.355], [4.617, 2.663, 15.43], [3.119, 3.61, 16.533], [4.687, 0.894, 16.533], [7.827, 4.515, 17.646], [3.164, 1.823, 17.663], [4.727, 4.522, 17.672], [6.283, 1.826, 17.672], [1.571, 0.904, 18.82], [6.225, 3.591, 18.815], [7.74, 2.677, 19.938], [6.191, 5.36, 19.938], [9.289, 5.362, 19.968], [4.631, 2.672, 19.969], [3.132, 3.601, 21.123], [4.686, 0.911, 21.123]]}, "structure_relaxed_in_r2scan": {"lattice_angstrom": [[6.212, 0.0, 0.0], [3.106, 5.38, 0.0], [1.672, 0.956, 36.928]], "species": ["Pd", "Pd", "Pd", "Pd", "B", "B", "Pd", "Pd", "Pd", "Pd", "Al", "Al", "Al", "Al", "N", "N", "N", "N", "Al", "Al", "Al", "Al", "N", "N", "N", "N", "Al", "Al", "Al", "Al", "N", "N", "N", "N", "Al", "Al", "Al", "Al", "N", "N", "N", "N", "Al", "Al", "Al", "Al", "N", "N", "N", "N", "Al", "Al", "Al", "Al", "N", "N", "N", "N", "Al", "Al", "Al", "Al", "N", "N", "N", "N", "Al", "Al", "Al", "Al", "N", "N", "N", "N", "Al", "Al", "Al", "Al", "N", "N", "N", "N", "B", "B", "B", "Pd", "Pd", "Pd", "Pd", "B", "B", "Pd", "Pd", "Pd", "Pd", "B", "B", "Pd", "Pd", "Pd", "Pd", "B", "B", "Pd", "Pd", "Pd", "Pd", "B", "B"], "cartesian_positions_angstrom": [[1.445, 0.842, -14.799], [6.104, 3.532, -14.798], [4.581, 0.858, -14.695], [3.028, 3.549, -14.695], [9.178, 5.306, -13.52], [4.522, 2.618, -13.519], [4.642, 4.482, -12.524], [6.196, 1.79, -12.524], [2.931, 1.698, -12.479], [7.59, 4.388, -12.476], [7.758, 2.684, -10.322], [6.202, 5.377, -10.321], [4.662, 2.692, -10.304], [9.323, 5.383, -10.3], [4.659, 0.896, -9.682], [3.105, 3.587, -9.682], [6.21, 3.586, -9.655], [1.551, 0.896, -9.649], [3.106, 3.587, -7.772], [4.659, 0.897, -7.772], [6.214, 3.588, -7.76], [1.555, 0.898, -7.758], [4.658, 2.69, -7.173], [3.105, 5.379, -7.172], [1.556, 2.692, -7.167], [3.109, 0.002, -7.167], [-0.0, -0.0, -5.274], [7.766, 2.691, -5.272], [6.214, 5.381, -5.272], [4.659, 2.69, -5.274], [4.66, 0.898, -4.677], [6.212, 3.587, -4.678], [1.553, 0.897, -4.678], [3.107, 3.587, -4.677], [4.659, 0.897, -2.781], [6.212, 3.586, -2.781], [1.553, 0.897, -2.781], [3.106, 3.586, -2.781], [0.0, 0.0, -2.193], [7.765, 2.69, -2.193], [6.212, 5.38, -2.193], [4.659, 2.69, -2.193], [0.0, 0.0, -0.294], [7.765, 2.69, -0.294], [6.212, 5.38, -0.294], [4.659, 2.69, -0.294], [4.659, 0.897, 0.294], [6.212, 3.586, 0.294], [1.553, 0.897, 0.294], [3.106, 3.586, 0.294], [4.659, 0.897, 2.193], [6.212, 3.586, 2.193], [1.553, 0.897, 2.193], [3.106, 3.586, 2.193], [0.0, 0.0, 2.781], [7.765, 2.69, 2.781], [6.212, 5.38, 2.781], [4.659, 2.69, 2.781], [0.007, 0.004, 4.681], [7.767, 2.684, 4.682], [6.208, 5.384, 4.682], [4.661, 2.691, 4.668], [4.661, 0.902, 5.266], [6.21, 3.585, 5.265], [1.555, 0.897, 5.3], [3.112, 3.585, 5.266], [6.222, 3.592, 7.152], [3.103, 3.592, 7.154], [4.663, 0.89, 7.154], [1.555, 0.898, 7.229], [6.24, 5.367, 7.758], [7.768, 2.719, 7.758], [9.296, 5.367, 7.76], [4.664, 2.692, 7.786], [3.065, 0.032, 9.655], [1.561, 2.638, 9.655], [4.664, 2.692, 9.666], [0.048, 0.027, 9.662], [1.556, 0.898, 10.072], [6.22, 3.59, 10.272], [4.661, 0.902, 10.27], [3.112, 3.584, 10.27], [6.306, 3.64, 11.712], [4.659, 0.841, 11.721], [3.059, 3.613, 11.721], [7.803, 4.504, 12.908], [3.259, 1.881, 12.978], [4.677, 4.409, 13.035], [6.158, 1.844, 13.035], [1.57, 0.905, 14.122], [6.194, 3.575, 14.32], [7.757, 2.657, 15.279], [6.181, 5.387, 15.279], [9.313, 5.375, 15.329], [4.616, 2.664, 15.386], [3.11, 3.602, 16.484], [4.676, 0.89, 16.484], [7.809, 4.507, 17.6], [3.143, 1.813, 17.606], [4.709, 4.516, 17.612], [6.267, 1.818, 17.612], [1.56, 0.899, 18.745], [6.217, 3.587, 18.737], [7.714, 2.663, 19.891], [6.165, 5.347, 19.891], [9.29, 5.362, 19.91], [4.631, 2.672, 19.907], [3.112, 3.587, 21.026], [4.664, 0.898, 21.026]]}}, {"contact_face": "(001)", "contact_strains_percent": [4.8, -1.1], "area_angstrom2": 50.1, "formula": "Al54B17N54Pd36", "electron_barrier_eV": 2.73, "hole_barrier_eV": 2.88, "interface_energy_J_per_m2": 1.93, "rough_electron_barrier_at_the_opposite_face_eV": 2.47, "k_mesh": [6, 4, 1], "largest_force_eV_per_angstrom": 0.028, "relaxation_settled": true, "thickest_mixed_layer_angstrom": 0.0, "contact_atoms": 53, "contact_atoms_over_3.6_angstrom_from_the_semiconductors": 33, "structure_from_the_learned_potential": {"lattice_angstrom": [[4.659, 2.69, 0.0], [-4.659, 8.069, 0.0], [-2.764, 2.88, 36.381]], "species": ["Pd", "Pd", "Pd", "Pd", "B", "B", "B", "B", "Pd", "Pd", "Pd", "Pd", "Pd", "Pd", "Pd", "Pd", "Al", "Al", "Al", "Al", "Al", "Al", "N", "N", "N", "N", "N", "N", "Al", "Al", "Al", "Al", "Al", "Al", "N", "N", "N", "N", "N", "N", "Al", "Al", "Al", "Al", "Al", "Al", "N", "N", "N", "N", "N", "N", "Al", "Al", "Al", "Al", "Al", "Al", "N", "N", "N", "N", "N", "N", "Al", "Al", "Al", "Al", "Al", "Al", "N", "N", "N", "N", "N", "N", "Al", "Al", "Al", "Al", "Al", "Al", "N", "N", "N", "N", "N", "N", "Al", "Al", "Al", "Al", "Al", "Al", "N", "N", "N", "N", "N", "N", "Al", "Al", "Al", "Al", "Al", "Al", "N", "N", "N", "N", "N", "N", "Al", "Al", "Al", "Al", "Al", "Al", "N", "N", "N", "N", "N", "N", "B", "B", "B", "Pd", "Pd", "Pd", "Pd", "Pd", "Pd", "Pd", "Pd", "B", "B", "B", "B", "Pd", "Pd", "Pd", "Pd", "B", "B", "Pd", "Pd", "Pd", "Pd", "B", "B", "Pd", "Pd", "Pd", "Pd", "B", "B", "Pd", "Pd", "Pd", "Pd"], "cartesian_positions_angstrom": [[-3.748, 8.106, -15.14], [0.75, 7.882, -15.149], [-1.306, 4.019, -15.121], [2.951, 3.868, -15.061], [-0.254, 5.936, -14.98], [1.953, 1.928, -14.901], [0.82, 9.355, -13.606], [3.168, 5.304, -13.559], [-1.671, 6.6, -13.613], [-1.316, 9.527, -13.42], [0.68, 2.6, -13.343], [0.97, 5.341, -13.358], [0.496, 7.782, -12.337], [-1.51, 4.242, -12.296], [-3.501, 8.162, -12.284], [3.129, 3.885, -12.108], [-1.522, 8.046, -10.37], [-0.0, 5.381, -10.344], [1.531, 2.7, -10.362], [-3.103, 5.368, -10.177], [-1.562, 2.74, -10.175], [-0.009, 10.735, -10.148], [1.581, 0.916, -9.732], [-1.542, 6.279, -9.695], [0.029, 3.597, -9.68], [3.084, 3.578, -9.667], [-0.023, 8.954, -9.631], [1.52, 6.257, -9.623], [-3.088, 8.972, -7.763], [-1.545, 6.278, -7.752], [0.012, 3.596, -7.746], [3.095, 3.587, -7.729], [-0.009, 8.953, -7.718], [1.538, 6.27, -7.713], [0.006, 0.007, -7.206], [-1.546, 2.692, -7.188], [1.554, 2.684, -7.18], [-3.101, 5.381, -7.179], [-1.561, 8.064, -7.172], [-0.009, 5.376, -7.16], [1.557, 8.071, -5.261], [-1.556, 8.067, -5.258], [3.11, 5.38, -5.263], [-0.003, 5.378, -5.253], [0.004, 0.003, -5.27], [1.553, 2.687, -5.26], [-0.0, 8.968, -4.697], [1.551, 0.895, -4.688], [1.555, 6.275, -4.692], [-1.554, 6.276, -4.683], [3.107, 3.585, -4.696], [0.001, 3.584, -4.687], [0.0, 8.966, -2.781], [1.553, 0.897, -2.781], [1.553, 6.276, -2.781], [-1.553, 6.276, -2.781], [3.106, 3.586, -2.781], [0.0, 3.586, -2.781], [1.553, 8.069, -2.193], [-1.553, 8.069, -2.193], [3.106, 5.38, -2.193], [0.0, 5.38, -2.193], [0.0, 0.0, -2.193], [1.553, 2.69, -2.193], [1.553, 8.069, -0.294], [-1.553, 8.069, -0.294], [3.106, 5.38, -0.294], [0.0, 5.38, -0.294], [0.0, 0.0, -0.294], [1.553, 2.69, -0.294], [0.0, 8.966, 0.294], [1.553, 0.897, 0.294], [1.553, 6.276, 0.294], [-1.553, 6.276, 0.294], [3.106, 3.586, 0.294], [0.0, 3.586, 0.294], [0.0, 8.966, 2.193], [1.553, 0.897, 2.193], [1.553, 6.276, 2.193], [-1.553, 6.276, 2.193], [3.106, 3.586, 2.193], [0.0, 3.586, 2.193], [1.553, 8.069, 2.781], [-1.553, 8.069, 2.781], [3.106, 5.38, 2.781], [0.0, 5.38, 2.781], [0.0, 0.0, 2.781], [1.553, 2.69, 2.781], [1.554, 8.066, 4.68], [-1.547, 8.069, 4.671], [3.103, 5.38, 4.676], [0.001, 5.38, 4.672], [-0.001, -0.002, 4.677], [1.555, 2.692, 4.672], [0.002, 8.961, 5.284], [1.559, 0.896, 5.263], [1.549, 6.272, 5.288], [-1.55, 6.276, 5.282], [3.104, 3.589, 5.278], [-0.003, 3.59, 5.277], [-3.104, 8.963, 7.139], [-0.013, 3.588, 7.161], [-1.555, 6.272, 7.167], [3.11, 3.592, 7.172], [0.013, 8.965, 7.181], [1.555, 6.274, 7.184], [0.015, 0.011, 7.74], [1.536, 2.682, 7.758], [-3.089, 5.373, 7.777], [-1.548, 2.696, 7.786], [-1.56, 8.064, 7.789], [-0.011, 5.374, 7.819], [1.596, 2.707, 9.622], [4.625, 2.676, 9.625], [-1.505, 8.105, 9.664], [1.524, 8.034, 9.675], [3.061, 5.343, 9.684], [0.041, 5.409, 9.704], [0.026, 8.985, 10.148], [3.11, 3.562, 10.152], [1.565, 6.276, 10.272], [0.03, 3.577, 10.31], [1.551, 0.901, 10.289], [-1.577, 6.293, 10.342], [-0.01, 3.488, 11.722], [-3.102, 8.96, 11.73], [-1.806, 6.44, 11.767], [0.675, 9.538, 12.201], [2.757, 2.764, 12.227], [0.238, 6.664, 12.416], [2.766, 5.699, 12.416], [-1.808, 8.285, 13.388], [0.326, 1.418, 13.429], [0.605, 4.171, 13.583], [-2.092, 5.451, 13.66], [0.374, 8.186, 13.719], [2.784, 4.128, 13.707], [-3.085, 8.836, 15.038], [-0.742, 4.806, 15.14], [2.605, 2.672, 15.173], [0.529, 9.631, 15.186], [0.267, 6.734, 15.236], [2.911, 5.564, 15.23], [0.401, 8.184, 16.726], [2.754, 4.105, 16.714], [0.556, 4.215, 16.702], [-1.799, 8.249, 16.643], [-2.055, 5.387, 16.719], [0.292, 1.349, 16.648], [-0.745, 4.799, 18.276], [-3.09, 8.83, 18.222], [2.902, 5.553, 18.232], [0.549, 9.591, 18.244], [0.271, 6.734, 18.243], [2.584, 2.697, 18.232], [0.421, 8.141, 19.773], [2.736, 4.14, 19.747], [0.521, 4.221, 19.845], [-1.781, 8.255, 19.777], [-2.048, 5.392, 19.821], [0.29, 1.35, 19.78]]}, "structure_relaxed_in_r2scan": {"lattice_angstrom": [[4.659, 2.69, 0.0], [-4.659, 8.069, 0.0], [-2.753, 2.869, 36.364]], "species": ["Pd", "Pd", "Pd", "Pd", "B", "B", "B", "B", "Pd", "Pd", "Pd", "Pd", "Pd", "Pd", "Pd", "Pd", "Al", "Al", "Al", "Al", "Al", "Al", "N", "N", "N", "N", "N", "N", "Al", "Al", "Al", "Al", "Al", "Al", "N", "N", "N", "N", "N", "N", "Al", "Al", "Al", "Al", "Al", "Al", "N", "N", "N", "N", "N", "N", "Al", "Al", "Al", "Al", "Al", "Al", "N", "N", "N", "N", "N", "N", "Al", "Al", "Al", "Al", "Al", "Al", "N", "N", "N", "N", "N", "N", "Al", "Al", "Al", "Al", "Al", "Al", "N", "N", "N", "N", "N", "N", "Al", "Al", "Al", "Al", "Al", "Al", "N", "N", "N", "N", "N", "N", "Al", "Al", "Al", "Al", "Al", "Al", "N", "N", "N", "N", "N", "N", "Al", "Al", "Al", "Al", "Al", "Al", "N", "N", "N", "N", "N", "N", "B", "B", "B", "Pd", "Pd", "Pd", "Pd", "Pd", "Pd", "Pd", "Pd", "B", "B", "B", "B", "Pd", "Pd", "Pd", "Pd", "B", "B", "Pd", "Pd", "Pd", "Pd", "B", "B", "Pd", "Pd", "Pd", "Pd", "B", "B", "Pd", "Pd", "Pd", "Pd"], "cartesian_positions_angstrom": [[-3.687, 8.139, -15.137], [0.716, 7.93, -15.153], [-1.301, 4.076, -15.14], [2.978, 3.918, -15.102], [-0.284, 6.0, -15.008], [1.964, 1.999, -14.921], [0.819, 9.382, -13.599], [3.176, 5.341, -13.593], [-1.692, 6.589, -13.59], [-1.306, 9.563, -13.451], [0.673, 2.628, -13.368], [1.003, 5.378, -13.449], [0.466, 7.764, -12.37], [-1.479, 4.273, -12.328], [-3.492, 8.218, -12.309], [3.108, 3.901, -12.167], [-1.521, 8.049, -10.39], [-0.004, 5.38, -10.354], [1.529, 2.697, -10.362], [-3.109, 5.364, -10.233], [-1.561, 2.755, -10.237], [0.004, 10.736, -10.194], [1.586, 0.918, -9.705], [-1.551, 6.28, -9.688], [0.03, 3.596, -9.666], [3.094, 3.581, -9.679], [-0.022, 8.959, -9.628], [1.52, 6.256, -9.621], [-3.088, 8.971, -7.778], [-1.549, 6.276, -7.774], [0.011, 3.591, -7.763], [3.098, 3.585, -7.762], [-0.01, 8.954, -7.743], [1.537, 6.267, -7.738], [0.006, 0.007, -7.193], [-1.548, 2.688, -7.18], [1.557, 2.686, -7.17], [-3.103, 5.379, -7.172], [-1.56, 8.062, -7.163], [-0.012, 5.374, -7.156], [1.555, 8.07, -5.27], [-1.557, 8.065, -5.266], [3.108, 5.378, -5.273], [-0.005, 5.377, -5.263], [0.002, 0.003, -5.279], [1.554, 2.687, -5.268], [-0.001, 8.968, -4.688], [1.552, 0.895, -4.68], [1.554, 6.274, -4.684], [-1.555, 6.275, -4.675], [3.107, 3.585, -4.686], [0.0, 3.583, -4.68], [0.0, 8.966, -2.781], [1.553, 0.897, -2.781], [1.553, 6.276, -2.781], [-1.553, 6.276, -2.781], [3.106, 3.586, -2.781], [0.0, 3.586, -2.781], [1.553, 8.069, -2.193], [-1.553, 8.069, -2.193], [3.106, 5.38, -2.193], [0.0, 5.38, -2.193], [0.0, 0.0, -2.193], [1.553, 2.69, -2.193], [1.553, 8.069, -0.294], [-1.553, 8.069, -0.294], [3.106, 5.38, -0.294], [0.0, 5.38, -0.294], [0.0, 0.0, -0.294], [1.553, 2.69, -0.294], [0.0, 8.966, 0.294], [1.553, 0.897, 0.294], [1.553, 6.276, 0.294], [-1.553, 6.276, 0.294], [3.106, 3.586, 0.294], [0.0, 3.586, 0.294], [0.0, 8.966, 2.193], [1.553, 0.897, 2.193], [1.553, 6.276, 2.193], [-1.553, 6.276, 2.193], [3.106, 3.586, 2.193], [0.0, 3.586, 2.193], [1.553, 8.069, 2.781], [-1.553, 8.069, 2.781], [3.106, 5.38, 2.781], [0.0, 5.38, 2.781], [0.0, 0.0, 2.781], [1.553, 2.69, 2.781], [1.552, 8.061, 4.689], [-1.546, 8.064, 4.677], [3.1, 5.375, 4.684], [0.001, 5.377, 4.677], [-0.003, -0.007, 4.687], [1.554, 2.69, 4.678], [0.001, 8.957, 5.278], [1.56, 0.893, 5.247], [1.547, 6.266, 5.285], [-1.549, 6.27, 5.27], [3.102, 3.585, 5.273], [-0.004, 3.587, 5.265], [-3.104, 8.954, 7.131], [-0.016, 3.582, 7.158], [-1.554, 6.262, 7.166], [3.108, 3.587, 7.184], [0.014, 8.957, 7.192], [1.554, 6.266, 7.198], [0.018, 0.006, 7.71], [1.53, 2.672, 7.733], [-3.085, 5.366, 7.758], [-1.546, 2.692, 7.768], [-1.564, 8.055, 7.764], [-0.014, 5.363, 7.81], [1.587, 2.696, 9.611], [4.63, 2.672, 9.61], [-1.505, 8.1, 9.656], [1.526, 8.033, 9.677], [3.062, 5.336, 9.684], [0.039, 5.392, 9.718], [0.026, 8.986, 10.094], [3.107, 3.55, 10.087], [1.564, 6.271, 10.229], [0.028, 3.561, 10.312], [1.555, 0.893, 10.259], [-1.574, 6.288, 10.328], [0.045, 3.396, 11.742], [-3.095, 8.983, 11.71], [-1.758, 6.464, 11.765], [0.645, 9.563, 12.201], [2.687, 2.838, 12.211], [0.26, 6.709, 12.428], [2.765, 5.757, 12.431], [-1.823, 8.326, 13.357], [0.305, 1.481, 13.35], [0.571, 4.205, 13.607], [-2.083, 5.536, 13.677], [0.358, 8.242, 13.733], [2.76, 4.191, 13.715], [-3.095, 8.899, 15.03], [-0.744, 4.865, 15.169], [2.602, 2.704, 15.147], [0.537, 9.709, 15.171], [0.275, 6.781, 15.224], [2.918, 5.619, 15.228], [0.405, 8.243, 16.709], [2.766, 4.147, 16.705], [0.587, 4.284, 16.7], [-1.782, 8.31, 16.619], [-2.07, 5.42, 16.717], [0.28, 1.396, 16.634], [-0.732, 4.838, 18.264], [-3.078, 8.88, 18.198], [2.933, 5.601, 18.221], [0.583, 9.653, 18.22], [0.232, 6.778, 18.216], [2.571, 2.733, 18.215], [0.427, 8.198, 19.726], [2.744, 4.178, 19.722], [0.552, 4.282, 19.836], [-1.759, 8.322, 19.758], [-2.054, 5.413, 19.808], [0.28, 1.373, 19.77]]}}], "notes_on_the_results": {"notes": ["the search could add or remove atoms at the chemical potentials given, as if from a reservoir, and the interface energy includes what that gained; had the two crystals been their only source, with pure elements left over, the same cells would give 1.93 J/m², or less if those elements reacted in turn"]}, "run_times": ["structure search with the learned potential PET-MAD, 2 runs (109 to 161 atoms): 394 to 843 s each on 16 vCPUs (AMD EPYC, Intel Xeon).", "r²SCAN relaxation in our DFT code, 2 runs (109 to 161 atoms): 192 to 276 s each on 16 vCPUs (AMD EPYC).", "r²SCAN single point in our DFT code (109 atoms): 477 s on 16 vCPUs (Intel Xeon).", "r²SCAN single point in our DFT code (161 atoms): 193 s on 16 vCPUs (AMD EPYC)."]}